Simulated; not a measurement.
{"material": "amorphous SiO₂/largely crystalline HfO₂ with an oxide layer of Ta", "family": "dipole layers between amorphous silica and largely crystalline hafnia", "design": {"dopant": "Ta", "codopant": null, "share": 50}, "added_cations_1e14_per_cm2": {"Ta": 7.26}, "method": "Learned potentials made this structure. NEP89 quenched the two films, and PET-MAD relaxed them, and then, with every mass set to 25 u, melted the middle of the stack at 5000 K, held it at 3200 K for 4.5 ps, cooled it to 1400 K in 9 ps and then to 100 K, and relaxed it. r²SCAN at 500 eV (PAW, Γ point, dipole correction) then relaxed it for up to 12 steps, towards 0.12 eV/Å. Atoms tagged 0 stayed where the potentials put them, and those tagged 2 moved as one body. The undoped stacks' and crystalline oxides' values were calculated beforehand in the DFT code, with the same PAW files. A threshold shift is the vacuum step of a blank, which is the same stack with a layer of HfO₂, less this stack's.", "check_against_measurements": "This method missed its check: for six elements, differences between mean shifts were 0.32 V off, where 0.25 was allowed and predicting no change gives 0.44. That supports a large change's direction, and not its size. The other quantities are unchecked.", "limits": "There is no silicon channel, gate metal or fixed charge, and the layer was put at the interface by hand. The potentials have no explicit long-range electrostatics. PET-MAD's energies favour large dipoles more than r²SCAN's do, so it probably exaggerates differences between layers. The slab's free faces can set its gap. The melt's height is fixed by an assumed volume for each oxide, which the added thickness mostly repeats.", "note": "This is one small glass. Its step scatters from glass to glass by 0.6 to 1.2 V, depending on the layer, so only the mean of many is a prediction. A state's shares are as the DFT code divides it among the atoms, and another division would give other shares.", "zero_of_the_shifts": "The blank only adds HfO₂ to HfO₂, which should shift nothing, yet its vacuum step lies 0.26 ± 0.05 V from that of the stack with no layer, for an unknown cause. So the zero of these shifts is unsure by about that much, and those from the blank were mostly more negative than the measured ones. This layer's mean shift is negative from the blank and positive from the stack with no layer, so the calculation doesn't show which way it moves a threshold.", "threshold_shift_of_all_cells_V": {"mean": -0.119, "standard_error": 0.067, "cells": 127, "mean_from_the_stack_with_no_layer": 0.142}, "r2SCAN": {"vacuum_step_hafnia_less_silica_eV": -1.254, "slab_gap_eV": 3.266, "highest_filled_state_shares": {"Si": 0.0, "O": 0.95, "Hf": 0.05, "Ta": 0.0}, "lowest_empty_state_shares": {"Si": 0.0, "O": 0.34, "Hf": 0.03, "Ta": 0.63}, "threshold_shift_V": -0.347, "largest_force_left_eV_per_angstrom": 0.101, "dopants": {"Ta": {"effective_coordination_number": 4.92, "oxygen_bond_angstrom": 1.925, "share_of_its_oxygens_on_Si": 0.23, "share_of_its_oxygens_on_Hf": 0.5}}, "Si_O_Si_bridges": 44, "oxygens_on_one_Si": 8, "O_O_bonds": 0}, "structure_from_the_learned_potentials": {"cell_angstrom": [10.5, 10.5, 30.0], "elements": "Si Si Si Si O Si O O O O O O O O Si O Si O O O O Si Si O Si O Si Si O Si O Si O O Si O O Si Si O Si O O O Si O Si O O O O O O O O Si O O O Si O O O O O O Si O O O Si O O O O Hf Hf Hf O O Hf O Hf O Hf O O Hf O O Hf Hf O O Hf Hf O O Hf Hf O O O O Hf O O Hf O Hf O O Hf O O O O O O O Hf O O O O Hf Hf O O O O O Hf Hf O O O O O O O O Hf Hf O Ta O O O O O O Ta Ta O O O O Ta O O O O O Ta O Ta O O Ta O Ta", "tags": "1011010101001010100110011001000000101001000111001101111100101101010111101222222221111221111221211111112211122121212122121112112122111222121222221111111111111111111111111111", "positions_angstrom": [[5.072, 0.642, 14.167], [0.029, 0.477, 6.368], [5.06, 1.202, 11.267], [1.574, 1.681, 10.187], [0.359, 4.674, 5.729], [9.396, 2.72, 11.241], [9.82, 3.483, 7.751], [6.544, 1.334, 14.053], [0.684, 6.24, 7.939], [5.114, 4.566, 13.677], [0.181, 1.954, 5.717], [3.672, 9.9, 8.02], [10.273, 7.363, 10.139], [10.15, 7.222, 5.74], [4.593, 3.982, 9.636], [7.643, 7.976, 5.818], [10.345, 6.04, 9.28], [6.54, 6.491, 7.616], [8.519, 3.264, 5.448], [4.668, 0.011, 10.26], [0.513, 9.017, 11.826], [5.299, 6.483, 8.628], [2.772, 0.63, 7.419], [2.159, 5.182, 12.424], [7.52, 0.865, 12.828], [7.267, 3.893, 7.67], [9.726, 9.904, 8.889], [1.994, 4.534, 10.95], [4.418, 3.445, 8.12], [9.18, 8.419, 6.245], [9.658, 9.838, 5.569], [4.358, 3.107, 6.549], [4.987, 6.878, 5.537], [2.139, 1.494, 8.647], [9.647, 3.816, 13.921], [1.559, 10.446, 6.577], [5.157, 9.476, 14.201], [0.732, 6.16, 6.309], [6.57, 6.749, 6.028], [5.148, 7.981, 9.287], [3.713, 6.039, 6.2], [9.44, 8.628, 7.864], [3.912, 6.239, 7.804], [4.908, 2.694, 10.597], [4.121, 9.227, 9.448], [0.645, 4.94, 10.169], [8.556, 4.02, 8.625], [9.779, 0.637, 7.813], [4.348, 1.09, 12.759], [9.904, 3.885, 12.301], [2.232, 6.563, 5.807], [10.462, 1.86, 10.354], [5.65, 5.234, 9.628], [8.05, 9.951, 13.381], [8.4, 3.279, 10.076], [9.64, 8.448, 11.122], [7.074, 5.351, 5.377], [8.817, 5.601, 8.948], [8.78, 1.736, 12.375], [9.993, 3.36, 6.14], [2.106, 2.933, 11.036], [2.1, 0.468, 11.12], [3.708, 4.437, 5.852], [0.781, 9.741, 9.327], [3.584, 1.677, 6.46], [1.968, 0.996, 16.074], [7.146, 3.866, 6.046], [3.298, 4.855, 10.076], [2.876, 8.602, 10.325], [8.895, 9.652, 10.249], [1.594, 9.496, 10.712], [5.812, 2.971, 5.816], [10.275, 8.112, 19.944], [0.749, 6.646, 24.57], [7.752, 6.646, 24.563], [4.252, 0.027, 23.092], [6.001, 2.692, 24.193], [7.751, 0.029, 23.094], [6.001, 4.162, 22.8], [9.503, 6.691, 22.607], [9.5, 2.691, 24.199], [2.426, 8.745, 14.838], [6.142, 2.384, 17.812], [5.66, 6.913, 15.78], [1.012, 9.452, 19.266], [6.002, 6.69, 22.607], [9.502, 4.162, 22.809], [4.126, 4.894, 17.604], [1.72, 9.217, 17.35], [4.28, 5.744, 20.942], [6.777, 7.551, 17.451], [7.752, 5.277, 23.09], [7.747, 3.839, 24.62], [5.335, 6.387, 18.394], [0.752, 5.279, 23.095], [6.651, 4.998, 14.922], [2.529, 8.451, 20.006], [7.344, 1.762, 19.31], [1.097, 4.058, 18.952], [2.637, 1.399, 20.548], [10.056, 10.139, 15.94], [4.348, 0.411, 20.91], [2.498, 1.443, 22.61], [2.5, 9.415, 22.809], [9.201, 1.3, 20.266], [10.18, 2.871, 19.736], [5.694, 8.463, 20.223], [0.749, 0.029, 23.096], [6.003, 1.439, 22.61], [6.068, 6.566, 20.39], [2.497, 6.693, 22.612], [7.792, 10.437, 20.998], [4.251, 5.278, 23.091], [5.0, 3.612, 18.816], [4.253, 6.644, 24.565], [8.603, 7.77, 12.093], [9.5, 9.414, 22.804], [4.252, 3.837, 24.618], [9.977, 5.445, 18.6], [6.002, 9.411, 22.803], [6.084, 10.351, 19.958], [7.793, 7.054, 19.086], [7.04, 9.527, 18.146], [0.75, 1.397, 24.57], [0.786, 5.498, 20.838], [9.401, 6.415, 20.3], [2.501, 2.691, 24.196], [0.765, 0.367, 20.82], [7.75, 9.088, 24.62], [0.748, 9.089, 24.621], [7.987, 5.854, 16.573], [4.444, 1.02, 15.613], [2.533, 6.586, 20.48], [2.5, 7.942, 24.197], [4.252, 9.086, 24.619], [0.751, 3.839, 24.623], [0.29, 7.137, 16.696], [7.751, 1.396, 24.569], [2.436, 0.579, 18.73], [4.25, 1.395, 24.564], [2.501, 4.164, 22.806], [9.5, 1.442, 22.613], [6.001, 7.94, 24.193], [9.5, 7.94, 24.193], [2.449, 3.23, 20.144], [0.789, 8.714, 15.72], [4.968, 0.786, 18.187], [6.622, 0.872, 11.498], [4.277, 8.962, 16.8], [10.196, 5.132, 14.777], [8.079, 3.799, 14.323], [5.717, 3.968, 16.43], [9.833, 5.531, 16.642], [8.352, 8.175, 13.958], [0.02, 2.603, 14.583], [7.899, 8.676, 15.962], [10.149, 7.949, 14.336], [2.547, 3.455, 17.344], [1.504, 2.761, 15.805], [7.369, 6.632, 13.985], [2.494, 5.67, 18.685], [7.711, 5.497, 21.016], [3.985, 7.019, 13.397], [3.301, 5.945, 15.661], [3.442, 0.108, 17.096], [9.636, 0.107, 18.6], [8.466, 10.325, 17.053], [7.662, 1.382, 16.626], [2.651, 3.526, 14.583], [4.27, 7.979, 14.974], [0.164, 3.765, 16.973], [3.403, 5.206, 13.886]]}, "structure_after_r2SCAN": {"cell_angstrom": [10.5, 10.5, 30.0], "elements": "Si Si Si Si O Si O O O O O O O O Si O Si O O O O Si Si O Si O Si Si O Si O Si O O Si O O Si Si O Si O O O Si O Si O O O O O O O O Si O O O Si O O O O O O Si O O O Si O O O O Hf Hf Hf O O Hf O Hf O Hf O O Hf O O Hf Hf O O Hf Hf O O Hf Hf O O O O Hf O O Hf O Hf O O Hf O O O O O O O Hf O O O O Hf Hf O O O O O Hf Hf O O O O O O O O Hf Hf O Ta O O O O O O Ta Ta O O O O Ta O O O O O Ta O Ta O O Ta O Ta", "tags": "1011010101001010100110011001000000101001000111001101111100101101010111101222222221111221111221211111112211122121212122121112112122111222121222221111111111111111111111111111", "positions_angstrom": [[5.05, 0.651, 14.125], [0.029, 0.477, 6.368], [5.047, 1.211, 11.241], [1.569, 1.682, 10.183], [0.359, 4.674, 5.729], [9.388, 2.721, 11.221], [9.82, 3.483, 7.751], [6.526, 1.336, 14.016], [0.684, 6.24, 7.939], [5.102, 4.56, 13.621], [0.181, 1.954, 5.717], [3.672, 9.9, 8.02], [10.289, 7.364, 10.132], [10.15, 7.222, 5.74], [4.588, 3.989, 9.626], [7.643, 7.976, 5.818], [10.344, 6.039, 9.275], [6.54, 6.491, 7.616], [8.519, 3.264, 5.448], [4.66, 0.008, 10.252], [0.509, 9.016, 11.823], [5.299, 6.483, 8.628], [2.772, 0.63, 7.419], [2.126, 5.201, 12.392], [7.504, 0.879, 12.792], [7.267, 3.893, 7.67], [9.726, 9.904, 8.889], [1.982, 4.533, 10.928], [4.418, 3.445, 8.12], [9.18, 8.419, 6.245], [9.658, 9.838, 5.569], [4.358, 3.107, 6.549], [4.987, 6.878, 5.537], [2.139, 1.494, 8.647], [9.628, 3.846, 13.877], [1.559, 10.446, 6.577], [5.136, 9.489, 14.154], [0.732, 6.16, 6.309], [6.57, 6.749, 6.028], [5.15, 7.983, 9.282], [3.713, 6.039, 6.2], [9.44, 8.628, 7.864], [3.912, 6.239, 7.804], [4.893, 2.704, 10.586], [4.116, 9.223, 9.445], [0.635, 4.926, 10.145], [8.556, 4.02, 8.625], [9.779, 0.637, 7.813], [4.331, 1.105, 12.725], [9.886, 3.903, 12.259], [2.232, 6.563, 5.807], [10.456, 1.857, 10.344], [5.645, 5.239, 9.633], [8.032, 9.961, 13.329], [8.385, 3.268, 10.062], [9.643, 8.443, 11.112], [7.074, 5.351, 5.377], [8.817, 5.601, 8.948], [8.771, 1.744, 12.357], [9.993, 3.36, 6.14], [2.094, 2.934, 11.034], [2.09, 0.471, 11.12], [3.708, 4.437, 5.852], [0.779, 9.745, 9.328], [3.584, 1.677, 6.46], [1.925, 0.993, 16.01], [7.146, 3.866, 6.046], [3.289, 4.854, 10.064], [2.872, 8.603, 10.322], [8.896, 9.651, 10.248], [1.591, 9.497, 10.713], [5.812, 2.971, 5.816], [10.215, 8.143, 19.84], [0.714, 6.691, 24.492], [7.718, 6.691, 24.485], [4.217, 0.072, 23.015], [5.966, 2.737, 24.115], [7.717, 0.074, 23.016], [5.967, 4.207, 22.722], [9.469, 6.736, 22.53], [9.466, 2.736, 24.122], [2.393, 8.745, 14.786], [6.103, 2.414, 17.761], [5.624, 6.931, 15.736], [0.97, 9.479, 19.201], [5.968, 6.735, 22.53], [9.468, 4.208, 22.731], [4.099, 4.92, 17.553], [1.692, 9.235, 17.292], [4.236, 5.781, 20.866], [6.733, 7.592, 17.402], [7.717, 5.322, 23.012], [7.713, 3.884, 24.542], [5.296, 6.41, 18.338], [0.717, 5.324, 23.018], [6.626, 5.014, 14.871], [2.48, 8.484, 19.942], [7.318, 1.821, 19.244], [1.062, 4.089, 18.878], [2.595, 1.433, 20.477], [10.019, 10.172, 15.878], [4.304, 0.44, 20.836], [2.464, 1.488, 22.533], [2.466, 9.46, 22.731], [9.166, 1.342, 20.203], [10.152, 2.907, 19.674], [5.673, 8.493, 20.138], [0.715, 0.074, 23.018], [5.969, 1.484, 22.532], [6.031, 6.589, 20.324], [2.463, 6.738, 22.534], [7.759, 10.479, 20.92], [4.217, 5.323, 23.014], [4.955, 3.634, 18.768], [4.218, 6.689, 24.488], [8.599, 7.755, 12.067], [9.466, 9.459, 22.726], [4.218, 3.882, 24.541], [9.934, 5.47, 18.531], [5.968, 9.456, 22.726], [6.043, 10.383, 19.898], [7.761, 7.076, 19.009], [7.013, 9.565, 18.088], [0.716, 1.442, 24.493], [0.751, 5.529, 20.762], [9.363, 6.442, 20.223], [2.467, 2.736, 24.118], [0.732, 0.389, 20.751], [7.715, 9.133, 24.543], [0.714, 9.134, 24.543], [7.955, 5.872, 16.51], [4.41, 1.038, 15.563], [2.489, 6.618, 20.408], [2.466, 7.987, 24.119], [4.217, 9.131, 24.542], [0.717, 3.884, 24.545], [0.259, 7.164, 16.646], [7.717, 1.441, 24.492], [2.396, 0.605, 18.664], [4.216, 1.44, 24.487], [2.467, 4.209, 22.729], [9.466, 1.487, 22.536], [5.967, 7.985, 24.115], [9.466, 7.985, 24.116], [2.41, 3.256, 20.06], [0.748, 8.742, 15.663], [4.932, 0.806, 18.127], [6.613, 0.891, 11.461], [4.238, 8.977, 16.745], [10.175, 5.168, 14.712], [8.056, 3.825, 14.271], [5.693, 3.999, 16.384], [9.8, 5.56, 16.578], [8.302, 8.184, 13.915], [-0.005, 2.632, 14.533], [7.87, 8.694, 15.917], [10.102, 7.96, 14.302], [2.523, 3.477, 17.268], [1.488, 2.774, 15.739], [7.297, 6.654, 13.92], [2.46, 5.698, 18.617], [7.674, 5.52, 20.938], [3.981, 7.026, 13.341], [3.271, 5.96, 15.596], [3.4, 0.125, 17.041], [9.605, 0.154, 18.535], [8.432, 10.366, 16.998], [7.629, 1.418, 16.562], [2.638, 3.527, 14.518], [4.235, 7.989, 14.918], [0.137, 3.789, 16.902], [3.398, 5.21, 13.828]]}, "run_times": ["melt and quench of 2 cells with the learned potential PET-MAD, 64 runs (172 atoms): 2,169 to 5,211 s each on 4 vCPUs (AMD EPYC, Intel Xeon).", "r²SCAN relaxation, 128 runs (172 atoms): 123 to 933 s each on 16 vCPUs (AMD EPYC, Intel Xeon).", "HSE06 single point, 4 runs (172 atoms): 501 to 856 s each on 16 vCPUs (AMD EPYC, Intel Xeon)."]}